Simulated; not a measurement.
{"formula": "Ag2SbSeS2", "space_group": "Cmc2_1", "property": "phonon spectrum", "method": {"name": "harmonic phonons by finite displacements in r²SCAN+rVV10", "program": "Our DFT code for the forces and phonopy 4.13 for the dynamical matrices, with our own scripts for the force constants, their interpolation and the sums", "known_error": "In our tests of r²SCAN, 11 of 136 crystals with a measured structure had an imaginary mode, and in 7 crystals whose lowest mode was at 20i to 73i cm⁻¹, VASP's lay within 9 cm⁻¹ of it. Those tests had phonopy's usual interpolation, and not this one, which hasn't been tested against measurement. It's least sure for the softest sound waves, which it can make too stiff or too soft, above all in layers, chains or molecules."}, "notes": ["The force constants are from frozen waves at 6 distinct wavevectors, on a superlattice that is at least 13 Å across.", "The electrons are smeared by 0.15 eV, which weakens any anomaly that comes from the Fermi surface.", "The zone's boundary is listed only where a wave doubles the cell.", "In a metal an imaginary mode can depend on the functional: in our test on a compound without moments, one of about 70i cm⁻¹ in r²SCAN was a real 75 in PBEsol.", "The k-points can move a metal's low modes far: in our tests a denser mesh raised one by half in one metal, and made a large imaginary one real in another.", "A negative frequency is an imaginary one.", "Wavevectors q are in the reciprocal axes of the conventional cell.", "The values leave out spin–orbit coupling."], "caution": "Some of these results are doubtful; see the notes after them.", "structure": {"cell": {"a": 11.975, "b": 6.86, "c": 7.395}, "sites": [["Ag", "8b", 0.182, 0.2028, 0], ["Sb", "4a", 0, 0.2875, 0.4593], ["Se", "4a", 0, 0.3625, 0.85], ["S", "8b", 0.1624, 0.1339, 0.3295]], "relaxed_in": "r²SCAN+rVV10", "starting_structure": "a calculated one from the Alexandria database"}, "values": {"has_imaginary_modes": true, "most_imaginary_frequency_cm-1": -101, "most_imaginary_at": "Γ", "highest_frequency_cm-1": 329, "optical_frequencies_at_gamma_cm-1": [-101, -22, -16, 17, 19, 23, 40, 45, 48, 51, 52, 82, 88, 97, 102, 107, 132, 136, 142, 160, 192, 193, 194, 201, 210, 228, 237, 238, 240, 305, 313, 314, 317], "frequencies_at_zone_boundary_cm-1": {"q = (1, 0, 0)": [-97, -50, 15, 19, 20, 21, 28, 32, 33, 35, 40, 45, 64, 73, 79, 81, 100, 103, 107, 132, 133, 139, 152, 183, 193, 204, 206, 217, 221, 229, 234, 245, 296, 301, 325, 329], "q = (1/2, 1/2, 0)": [-88, -58, -18, 14, 21, 31, 32, 34, 42, 42, 47, 49, 60, 66, 68, 96, 98, 102, 106, 133, 135, 140, 159, 186, 188, 198, 204, 211, 224, 231, 236, 247, 298, 310, 318, 325], "q = (1, 0, 1/2)": [-36, -36, 14, 14, 27, 27, 31, 31, 38, 38, 44, 44, 76, 76, 95, 95, 99, 99, 116, 116, 136, 136, 188, 188, 189, 189, 213, 213, 230, 230, 237, 237, 298, 298, 325, 325], "q = (1/2, 1/2, 1/2)": [-32, -32, 17, 17, 28, 28, 30, 30, 38, 38, 47, 47, 74, 74, 90, 90, 99, 99, 116, 116, 138, 138, 186, 186, 194, 194, 210, 210, 229, 229, 239, 239, 304, 304, 320, 320], "q = (0, 0, 1/2)": [-22, -22, -9, -9, 11, 11, 33, 33, 45, 45, 45, 45, 69, 69, 93, 93, 93, 93, 120, 120, 138, 138, 188, 188, 201, 201, 202, 202, 231, 231, 240, 240, 309, 309, 314, 314]}, "dispersion_cm-1": {"(ζ, 0, 0)": {"ζ = 0": [-101, -22, -16, 0, 0, 0, 17, 19, 23, 40, 45, 48, 51, 52, 82, 88, 97, 102, 107, 132, 136, 141, 160, 192, 193, 194, 201, 210, 228, 237, 238, 240, 305, 313, 314, 317], "ζ = 1/2*": [-98, -41, 5, 16, 17, 22, 22, 37, 39, 42, 45, 45, 54, 55, 73, 95, 96, 102, 107, 132, 134, 141, 157, 187, 192, 200, 205, 211, 227, 233, 234, 244, 299, 305, 319, 325], "ζ = 1": [-97, -50, 15, 19, 20, 21, 28, 32, 33, 35, 40, 45, 64, 73, 79, 81, 100, 103, 107, 132, 133, 139, 152, 183, 193, 204, 206, 217, 221, 229, 234, 245, 296, 301, 325, 329]}, "(0, ζ, 0)": {"ζ = 0": [-101, -22, -16, 0, 0, 0, 17, 19, 23, 40, 45, 48, 51, 52, 82, 88, 97, 102, 107, 132, 136, 141, 160, 192, 193, 194, 201, 210, 228, 237, 238, 240, 305, 313, 314, 317], "ζ = 1/2*": [-87, -53, -24, 7, 28, 28, 30, 36, 39, 42, 43, 49, 57, 65, 83, 87, 102, 103, 105, 133, 134, 141, 159, 185, 189, 200, 203, 214, 222, 232, 236, 246, 297, 310, 319, 324], "ζ = 1": [-97, -50, 15, 19, 20, 21, 28, 32, 33, 35, 40, 45, 64, 73, 79, 81, 100, 103, 107, 132, 133, 139, 152, 183, 193, 204, 206, 217, 221, 229, 234, 245, 296, 301, 325, 329]}, "(0, 0, ζ)": {"ζ = 0": [-101, -22, -16, 0, 0, 0, 17, 19, 23, 40, 45, 48, 51, 52, 82, 88, 97, 102, 107, 132, 136, 141, 160, 192, 193, 194, 201, 210, 228, 237, 238, 240, 305, 313, 314, 317], "ζ = 1/4*": [-67, -20, -16, -2, 15, 16, 18, 39, 41, 42, 46, 48, 52, 54, 83, 89, 97, 99, 112, 129, 137, 140, 171, 191, 194, 197, 201, 210, 228, 236, 238, 240, 306, 313, 314, 314], "ζ = 1/2": [-22, -22, -9, -9, 11, 11, 33, 33, 45, 45, 45, 45, 69, 69, 93, 93, 93, 93, 120, 120, 138, 138, 188, 188, 201, 201, 202, 202, 231, 231, 240, 240, 309, 309, 314, 314]}}, "density_of_states": {"bin_width_cm-1": 20, "percent_of_modes": [5, 13, 10, 5, 7, 6, 7, 2, 2, 9, 6, 9, 2, 0, 2, 6, 3], "percent_imaginary": 7.4}, "mean_frequency_cm-1": null, "zero_point_energy_meV_per_atom": null, "vibrational_entropy_J_per_K_mol_atoms": null, "isochoric_heat_capacity_J_per_K_mol_atoms": null}, "ground_state": {"method": "r²SCAN+rVV10", "program": "our DFT code", "energy_above_hull_meV_per_atom": 119, "magnetic_order": "none"}, "notes_on_the_results": {"notes": ["For the interpolation, each force constant is shared among its pair's periodic images, with weights that fall as the seventh power of their distance, and the shares are then adjusted to meet Born and Huang's conditions of rotational invariance and zero stress. That leaves the modes at the superlattice's own wavevectors as they were calculated.", "The imaginary modes weren't calculated again with more k-points, although too few can make one where the bands are steep.", "There are imaginary modes at 6 of the 6 wavevectors that were calculated. The lowest calculated mode is 101i cm⁻¹ at Γ. It has 85% of its kinetic energy on Se and 10% on Sb, and moves the atoms mostly along c. Se moves furthest. So the crystal, as calculated, would distort at 0 K, unless zero-point motion prevents it. Heat can make such a structure stable, which harmonic phonons can't show.", "The sums over the modes don't count as values, since they need every mode to be real. With every imaginary mode, which is 7.4% of all, taken as a real one of the same size, the sums over the zone give a mean frequency of 132 cm⁻¹, a zero-point energy of 24.6 meV per atom, and at 298 K an entropy of 45.8 and a heat capacity of 23.7 J/(K·mol of atoms). The lowest gap in the spectrum runs from 142 to 152 cm⁻¹.", "The dispersion's lines are in the reciprocal axes of the conventional cell, and run from Γ up to the wave that doubles the primitive cell. A point with * is interpolated, which is least sure for the lowest branches, and can make a real mode imaginary, or an imaginary one real."]}, "run_times": {"this_property": ["Our DFT code, r²SCAN+rVV10 single point, 89 runs: from 23 s (12 atoms, 256 k-points) to 3.1 min (24 atoms, 128 k-points) on 16 vCPUs, summing to 2.2 h.", "phonopy, phonon spectrum and thermal properties from given force constants (12 atoms): 2 s on 4 vCPUs (AMD EPYC).", "phonopy, phonon spectrum and thermal properties from given force constants (12 atoms): 1 s on 1 vCPU (Intel Xeon).", "phonopy, phonon density of states from given force constants (12 atoms): 1 s on 1 vCPU (Intel Xeon).", "phonopy, phonon dispersion from given force constants (12 atoms): 1 s on 1 vCPU (Intel Xeon).", "Together these used 35 vCPU-hours."]}}